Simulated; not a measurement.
{"formula": "Na2NiV2O4F6·2H2O", "space_group": "P2_1/c", "property": "relaxed structure and formation energy", "method": {"name": "r²SCAN+U (U = 2.4 eV on Ni and 1 eV on V)", "program": "dft", "known_error": "On oxides and halides with a U in our tests, it missed measured formation enthalpies by 0.03 eV per atom and volumes by 1% on average. Its competing phases and elements may have used any of our builds. Put on one zero, their energies agreed within 0.13 meV per atom in nine of ten, but about one magnetic run in fifty ended in another state."}, "notes": ["The hull is built from a list of measured and predicted phases of these elements, in the same method. Most of those were relaxed by a learned potential and then loosely by DFT, which in a few left the potential's cell as it was.", "The energies of the metals with a U, and of O₂, F₂ and Cl₂, each have a shift that is fitted to measured formation enthalpies.", "In our tests on fluorides of Cr and Co, the method favoured the metal's higher valence by about 0.2 eV per metal atom, which bears on the energy above the hull.", "A label such as O1 counts that element's sites, in the structure's order.", "Our list of phases has no other structure of this formula, so none was compared.", "In our tests on oxides of divalent Mn or Ni, the gap in r²SCAN with a U was mostly too narrow, by up to 1.8 eV.", "r²SCAN+U can choose the wrong magnetic order, or give one to a crystal that really has none."], "caution": "Some of these results are doubtful; see the notes after them.", "structure": {"cell": {"a": 8.148, "b": 5.217, "c": 10.263, "beta": 89.33}, "sites": [["Na", "4e", 0.4525, 0.0414, 0.8366], ["Ni", "2a", 0, 0, 0], ["V", "4e", 0.2875, 0.5314, 0.9905], ["O", "4e", 0.0447, 0.56, 0.6968], ["O", "4e", 0.1384, 0.1718, 0.5098], ["O", "4e", 0.2035, 0.6917, 0.449], ["H", "4e", -0.0072, 0.5944, 0.2579], ["H", "4e", 0.1616, 0.5687, 0.7153], ["F", "4e", 0.3216, 0.6238, 0.163], ["F", "4e", 0.3423, 0.0652, 0.3172], ["F", "4e", 0.4722, 0.2242, 0.5297]], "relaxed_in": "r²SCAN+U (U = 2.4 eV on Ni and 1 eV on V)", "before_relaxation": {"source": "a calculated one from the Materials Project", "space_group": "P2_1/c", "cell": {"a": 8.331, "b": 5.331, "c": 10.638, "beta": 91.23}, "sites": [["Na", "4e", 0.4624, 0.0494, 0.8359], ["Ni", "2a", 0, 0, 0], ["V", "4e", 0.2889, 0.5289, 0.9918], ["O", "4e", 0.0437, 0.5716, 0.6916], ["O", "4e", 0.1458, 0.1827, 0.5131], ["O", "4e", 0.1956, 0.6999, 0.4539], ["H", "4e", 0.0047, 0.5682, 0.2616], ["H", "4e", 0.1588, 0.562, 0.7137], ["F", "4e", 0.3306, 0.6201, 0.1621], ["F", "4e", 0.3335, 0.063, 0.3208], ["F", "4e", 0.4794, 0.2255, 0.5298]]}}, "values": {"formation_energy_eV_per_atom": -2.202, "energy_above_hull_meV_per_atom": 0, "band_gap_eV": 2.9, "gap_is_direct": false, "least_direct_gap_eV": 2.98, "density_g_per_cm3": 3.2, "volume_Å3_per_atom": 10.39, "magnetic_order": "ferromagnetic", "kind_of_order_is_decided_in_this_method": false, "net_moment_μB_per_formula_unit": 2.0, "dimensions_of_bonding": 3, "is_polar": false, "nearest_neighbours_Å": {"O–H": 0.97, "V–O": 1.62, "V–F": 1.86, "Ni–O": 2.0, "Na–F": 2.24}, "neighbours": {"Na": "6 F at 2.24 to 2.54 Å and 1 O at 2.62 Å", "Ni": "6 O (2 at 2.00, 2 at 2.05 and 2 at 2.08 Å) [NiO₆ octahedron]", "V": "2 O at 1.62 and 1.66 Å (107° apart) and 4 F at 1.86 to 2.21 Å [VO₂F₄ octahedron, uneven bonds, angles 70 to 107°]", "O1": "2 H at 0.97 and 0.98 Å (104° apart) and 1 Ni at 2.08 Å", "O2": "1 V at 1.62 Å and 1 Ni at 2.05 Å (V–O–Ni 162°)", "O3": "1 V at 1.66 Å, 1 Ni at 2.00 Å (V–O–Ni 135°) and 1 Na at 2.62 Å", "H1": "1 O at 0.98 Å, facing 1 O at 1.95 Å (O–H···O 168°)", "H2": "1 O at 0.97 Å, facing 1 F at 1.95 Å (O–H···F 147°)", "F1": "1 V at 1.86 Å and 2 Na at 2.26 and 2.54 Å", "F2": "1 V at 1.90 Å and 2 Na at 2.25 and 2.35 Å", "F3": "2 V at 2.05 and 2.21 Å and 2 Na at 2.24 and 2.34 Å"}, "shortest_distances_of_other_pairs_Å": {"Na–Na": 3.24, "Na–V": 3.28, "Ni–V": 3.39, "V–V": 3.49}, "lowest_mixture_of_other_formulas": [{"formula": "NaVO2F2", "space_group": "P2_1", "share_of_atoms": 0.571, "formation_energy_eV_per_atom": -2.71, "structure_is_from": "the Materials Project"}, {"formula": "NiF2·2H2O", "space_group": "C2/m", "share_of_atoms": 0.429, "formation_energy_eV_per_atom": -1.505, "structure_is_from": "OQMD"}], "energy_above_that_mixture_meV_per_atom": -9}, "notes_on_the_results": {"notes": ["DFT reaches this structure both by itself and after a learned potential has taken the relaxation's first steps. No distortion of lower symmetry was looked for, except any that an order of spins or orbitals brings, so the crystal may be unstable against one.", "Through its 1 O and 6 F, Na shares edges with 3 Na and 3 V, and corners with 1 Ni and 3 V. Through its 6 O, Ni shares corners with 2 Na and 4 V. Through its 2 O and 4 F, V shares edges with 3 Na and 1 V, and corners with 3 Na and 2 Ni.", "The formation energy is relative to bcc Na, Ni's fitted energy, V's fitted energy, O₂'s fitted energy, H₂ molecules and F₂'s fitted energy.", "The relaxed crystal is itself among the listed phases, one from the Materials Project, and the Materials Project or the COD lists a sample in its space group.", "The magnetic order is undecided, since the lowest states are too close to rank with confidence.", "Occupations of the d shells' natural orbitals, out of 1 for each spin, with U = 2.4 eV on Ni and 1 eV on V: Ni, majority 1.00 × 2, 0.99 × 2, 0.98 and minority 0.99 × 3, 0.14, 0.12; V, majority 0.38, 0.35, 0.30, 0.29, 0.26 and minority 0.37, 0.34, 0.30, 0.28, 0.25.", "The band gap is indirect, from the zone-boundary point k = (0.5, 0.5, 0.5) to the zone-boundary point k = (0.5, 0, 0). Both edges of the gap belong to the majority spin. The least direct gap within one spin lies at a point near k = (0.5, 0.47, 0). Here k is in the reciprocal axes of the conventional cell."]}, "run_times": {"relaxation_and_ground_state": ["The learned potential PET-OMat, first guess at the structure, which DFT may not use (42 atoms): 20 s on 4 vCPUs (AMD EPYC).", "r²SCAN+U single point, 16 runs: from 11 s (42 atoms, 24 k-points, spin-polarised, light settings) to 52 s (42 atoms, 96 k-points, spin-polarised) on 16 vCPUs (AMD EPYC), summing to 6.8 min.", "r²SCAN+U single point (42 atoms, 24 k-points, light settings): 18 s on 4 vCPUs (AMD EPYC).", "r²SCAN+U relaxation, 3 runs (42 atoms): from 42 s (24 k-points, spin-polarised, 9 steps) to 50 s (24 k-points, 17 steps) on 16 vCPUs (AMD EPYC), summing to 2.2 min.", "r²SCAN+U single point with band energies, 3 runs (42 atoms, 96 k-points, spin-polarised): from 42 s (bands at 35 k-points) to 67 s (bands at 73 k-points) on 16 vCPUs (AMD EPYC), summing to 2.5 min.", "Together these used 3.1 vCPU-hours."]}}